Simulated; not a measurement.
{"formula": "LaYb3S6", "space_group": "P2_1/m", "property": "surface energy and work function", "of": {"face": "(1 0 0)", "termination": "S, with YbS at 0.41 Å beneath it as cut"}, "method": {"name": "r²SCAN+rVV10 on a slab", "program": "dft", "known_error": "In our r²SCAN tests on four faces of Fe and Ni, work functions were 0.25 to 1.0 eV too low, and Fe's mean surface energy matched measurement; other magnets' are untested."}, "notes": ["The slab was started in the crystal's magnetic order, and no other was tried at the face.", "Its f electrons can settle in other orbitals than the crystal's, which isn't checked directly. In our tests that moved a metal's surface energy by about 0.1 J/m², and made an oxide's far too high.", "The surface stress is rough: in our test on one face of a metal, it went from 0.8 to 1.9 N/m with the mesh and the thickness.", "The moments are sizes, for each element's outermost atoms, however deep those lie. Each is within a sphere whose radius is about 0.4 of its atom's shortest bond, so a change in that bond at the face changes the value by that alone.", "The cut breaks 13.9 Yb–S (2.71 to 2.77 Å) bonds per nm², for the two new faces together.", "The slab is bare and stoichiometric. A learned potential (PET-OMat) chose its cut and starting positions, from which r²SCAN+rVV10 relaxed it. A reconstruction may have been missed, and no other thickness was tried.", "The values leave out spin–orbit coupling.", "The remaining notes are on the crystal's structure and ground state.", "r²SCAN binds trivalent Yb too weakly, by about 0.6 eV for each Yb atom beyond its usual error, and divalent YbCl₂ by 0.4, in our tests against measurement. It also puts Yb's filled 4f levels too high, which narrows the gap of a compound of divalent Yb or closes it.", "r²SCAN+rVV10 can give a metal moments that are too large, or that the real one lacks, and can choose the wrong order."], "caution": "The crystal's structure or ground state is in some doubt; see the notes after the results.", "structure": {"cell": {"a": 11.234, "b": 3.984, "c": 10.858, "beta": 108.52}, "sites": [["La", "2e", 0.1991, 0.25, 0.0549], ["Yb", "2e", 0.0005, 0.25, 0.6836], ["Yb", "2e", 0.3345, 0.25, 0.4503], ["Yb", "2e", 0.5866, 0.25, 0.1615], ["S", "2e", 0.1075, 0.25, 0.4759], ["S", "2e", 0.2531, 0.25, 0.8009], ["S", "2e", 0.5515, 0.25, 0.3909], ["S", "2e", 0.5928, 0.25, 0.9173], ["S", "2e", 0.768, 0.25, 0.7266], ["S", "2e", 0.9609, 0.25, 0.1194]], "relaxed_in": "r²SCAN+rVV10", "starting_structure": "a calculated one from the Materials Project", "slab": {"atoms": 40, "thickness_A": 10.7, "surface_cell": {"a": 7.97, "b": 10.86, "gamma": 90.1}}}, "values": {"surface_energy_J_per_m2": 1.0, "work_function_eV": 5.68, "tensile_surface_stress_averaged_over_directions_N_per_m": 0.3, "outer_atoms_move_out_from_slab_middle_A": {"S": 0.1}, "moment_within_spheres_of_topmost_atoms_μB": {"Yb": 0.65}, "their_moment_within_spheres_in_the_crystal_μB": {"Yb": 0.73}}, "ground_state": {"method": "r²SCAN+rVV10", "program": "dft", "energy_above_hull_meV_per_atom": 56, "magnetic_order": "antiferromagnetic"}, "notes_on_the_results": {"notes": ["The slab has a gap of 0.13 eV, at whose middle the Fermi level is taken.", "The remaining notes are on the crystal's structure and ground state.", "The crystal's relaxation moved far from the starting structure.", "With an open 4f shell on Yb, the crystal may really have a gap: in our tests r²SCAN left none in NaYbS₂, to which HSE06 gave 2.2 eV."]}, "run_times": {"this_property": ["The learned potential PET-OMat, first guess at the structure, which DFT may not use (40 atoms): 11 s on 4 vCPUs (Intel Xeon).", "The learned potential PET-OMat, screening and relaxations of candidate slabs, 3 runs (at most 96 atoms): from 85 s (1 face) to 4.1 min (7 faces) on 16 vCPUs (AMD EPYC), summing to 7.8 min.", "r²SCAN+rVV10 relaxation in a fixed cell, 3 runs (spin-polarised, cell with vacuum): from 1.7 min (40 atoms, 20 k-points, 5 steps) to 7.1 min (80 atoms, 10 k-points, 7 steps) on 16 vCPUs, summing to 12 min.", "r²SCAN+rVV10 single point, 6 runs (spin-polarised): from 2.1 min (40 atoms, 35 k-points, cell with vacuum) to 8.4 min (80 atoms, 21 k-points, cell with vacuum) on 16 vCPUs, summing to 27 min.", "r²SCAN+rVV10 single point with band energies (40 atoms, 35 k-points, bands at 17 k-points, spin-polarised, cell with vacuum): 3.9 min on 16 vCPUs (AMD EPYC).", "Together these used 14 vCPU-hours.", "These runs were for 3 cuts of its faces together."]}}